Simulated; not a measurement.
{"formula": "Cs2SrHgF6", "space_group": "Fm-3m", "property": "effective masses", "method": {"name": "r²SCAN without spin–orbit coupling or phonons, as the bare bands' conductivity masses, averaged over each edge's carriers at 300 K", "program": "The DFT code and BoltzTraP2 26.3.1", "known_error": "In our tests against HSE06 with spin–orbit coupling, r²SCAN's mean masses were 8% off for the electrons of 12 semiconductors and 13% off for the holes of nine, which were mostly too light."}, "notes": ["The distance to the next band is the least at one k-point, among the states within 0.1 eV of the edge.", "Spin–orbit coupling on its heavy atoms can change the masses markedly.", "The remaining notes are on the crystal's structure and ground state.", "The gap of a halide in r²SCAN is typically 25 to 35% too narrow, by our tests.", "With spin–orbit coupling a gap in r²SCAN is usually too narrow, so it needn't be nearer the real one than the gap without."], "values": {"electron_mass_mₑ": 0.71, "electron_density_of_states_mass_mₑ": 0.69, "effective_density_of_conduction_states_at_300_K_per_cm3": 1.4e+19, "conduction_bottom_at": "Γ", "distance_to_the_next_conduction_band_eV": 3.38, "hole_mass_mₑ": 1.9, "hole_density_of_states_mass_mₑ": 14, "effective_density_of_valence_states_at_300_K_per_cm3": 1.3e+21, "valence_top_at": "L", "distance_to_the_next_valence_band_eV": 0.0}, "structure": {"cell": {"a": 9.346}, "sites": [["Cs", "8c", 0.25, 0.25, 0.25], ["Sr", "4a", 0, 0, 0], ["Hg", "4b", 0.5, 0.5, 0.5], ["F", "24e", 0.2539, 0, 0]], "relaxed_in": "r²SCAN", "starting_structure": "a calculated one from the Alexandria database"}, "ground_state": {"method": "r²SCAN", "program": "dft", "energy_above_hull_meV_per_atom": 25, "magnetic_order": "none"}, "notes_on_the_results": {"notes": ["Two bands meet at the valence top, to within 5 meV."]}, "run_times": {"this_property": ["r²SCAN single point with band energies, 3 runs (10 atoms, 4×4×4 k-mesh): from 9 s (bands at 1 k-point) to 15 s (bands at 44 k-points) on 4 vCPUs (Intel Xeon), summing to 34 s.", "r²SCAN single point with band energies, 4 runs (10 atoms, 4×4×4 k-mesh): from 12 s (bands at 252 k-points) to 19 s (bands at 320 k-points) on 16 vCPUs (Intel Xeon), summing to 60 s.", "BoltzTraP2, band interpolation and Boltzmann transport (10 atoms, 3 bands, 400 irreducible k-points): 18 s on 4 vCPUs (AMD EPYC).", "Together these used 19 vCPU-minutes."]}}